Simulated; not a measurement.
{"formula": "Ba3O2F", "space_group": "Immm", "property": "Bader charges", "method": {"name": "r²SCAN, with Bader's analysis of the density", "program": "our DFT code", "known_error": "In our tests on over 100 crystals, our DFT code's and VASP's mean charges of an element differed by 0.01 e in the median, and by about 0.3 e at most, in perchlorates, where our DFT code's match a calculation with all the electrons."}, "notes": ["A Bader charge is not an oxidation state: in a salt it's usually smaller, and in an alloy it also counts how the atoms share the space.", "Our own script averages the atoms' charges, and gives any maximum of the density on a bond between two like atoms of a non-metal or metalloid to those atoms.", "Electrons between the atoms, as in an electride, count as an atom's unless the density has a maximum there."], "values": {"mean_charges_e": {"Ba": 1.3, "O": -1.5, "F": -0.9}, "mean_basin_volumes_Å3": {"Ba": 26.3, "O": 16.7, "F": 14.7}}, "structure": {"cell": {"a": 3.891, "b": 5.548, "c": 11.762}, "sites": [["Ba", "2a", 0, 0, 0], ["Ba", "4i", 0, 0, 0.3231], ["O", "4j", 0.5, 0, 0.1675], ["F", "2d", 0.5, 0, 0.5]], "relaxed_in": "r²SCAN", "starting_structure": "a calculated one from the Alexandria database"}, "ground_state": {"method": "r²SCAN", "program": "our DFT code", "energy_above_hull_meV_per_atom": 84, "magnetic_order": "none"}, "run_times": {"this_property": ["Our DFT code, r²SCAN single point with Bader charges (6 atoms, 648 k-points): 17 s on 4 vCPUs (Intel Xeon)."]}}